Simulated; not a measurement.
{"formula": "Na2S", "space_group": "Fm-3m", "property": "point defect", "of": {"defect": "P on S's site"}, "method": {"name": "r²SCAN supercell at one k-point, searched from several starting structures in PBEsol, corrected for its size, and set against HSE06's band edges", "program": "VASP 6.6.1, with our DFT code for the band edges and the permittivity, our DFT code for the search for higher spins, and pydefect 0.10.1 for the correction", "known_error": "Twenty-four acceptors' levels were 0.26 eV from measured ones on average, and mostly too deep; formation energies were 0.5 eV off for Schottky and Frenkel pairs, nearly all in halides, and a like calculation of neutral oxygen vacancies was 0.8 eV off."}, "notes": ["The remaining notes are on the crystal's structure and ground state.", "The gap in r²SCAN is typically 20 to 30% too narrow, by our tests."], "caution": "Some of these results are doubtful; see the notes after them.", "values": {"host_band_gap_eV": 3.53, "stable_charges": [2, 1, 0, -1], "transition_levels": [{"charges": "+2/+1", "above_valence_band_eV": 0.24, "below_conduction_band_eV": 3.29}, {"charges": "+1/0", "above_valence_band_eV": 0.81, "below_conduction_band_eV": 2.72}, {"charges": "0/-1", "above_valence_band_eV": 2.21, "below_conduction_band_eV": 1.31}], "formation_energy_with_fermi_level_at_valence_band_top_eV": {"+3": 0.19, "+2": 0.0, "+1": 0.24, "0": 1.05, "-1": 3.26}, "formation_energy_with_fermi_level_in_mid_gap_eV": 1.05, "growth_for_these_energies": {"favours_the_defect": "most", "chemical_potentials_from_elements_at_0_K_eV": {"P": -0.64, "S": -3.0}, "in_equilibrium_with": ["solid Na₅P₄ (structure by analogy)", "solid Na₃P from the Materials Project"]}, "unpaired_electrons": {"+2": 1, "+1": 2, "0": 1, "-1": 0}, "capture_of_a_carrier": {"charge_before": -1, "captures": "hole", "zero_phonon_line_eV": 2.21, "relaxation_energy_eV": 0.56, "mean_phonon_energy_meV": 30, "huang_rhys_factor": null, "classical_barrier_to_nonradiative_capture_eV": null, "emission_peak_if_radiative_eV": 1.66, "emission_width_at_300_K_eV": 0.42}}, "structure": {"cell": {"a": 6.509}, "sites": [["Na", "8c", 0.25, 0.25, 0.25], ["S", "4a", 0, 0, 0]], "relaxed_in": "r²SCAN", "starting_structure": "a measured one from the Crystallography Open Database"}, "ground_state": {"method": "r²SCAN", "program": "our DFT code", "energy_above_hull_meV_per_atom": 0, "magnetic_order": "none"}, "notes_on_the_results": {"notes": ["Charges from +3 to −1 were calculated, in a supercell of 48 atoms whose images lie 11.3 Å apart. There, at one mean-value k-point, away from Γ, VASP relaxed 18 defect structures with PBEsol, and then, with r²SCAN, the best at each charge that the defect held. A relaxation stops, often at its first step in the second functional, once it is predicted to gain under 4 meV more in the first or 8 meV in the second, and that gain is counted. One that runs out of steps may have up to 50 meV left. The size correction (after Kumagai and Oba) uses a static permittivity of 6.2.", "Aligned by the mean electrostatic potential, HSE06's valence-band top lies 0.42 eV below r²SCAN's, and its conduction-band bottom level with r²SCAN's, whose gap is 3.11 eV with the supercell's settings. Unless it is said below, a deep level stays put while those edges move, so its depth changes by that edge's shift.", "At a charge of −1, it has 8 Na at 2.79 Å, where S had 8 Na at 2.82 Å. At a charge of 0, with one unpaired electron and 80% of the atoms' spin on one P, it has 8 Na at 2.88 Å, where S had 8 Na at 2.82 Å. At a charge of +1, with two unpaired electrons and 74% of the atoms' spin on one P, it has 8 Na at 2.99 Å, where S had 8 Na at 2.82 Å. At a charge of +2, with one unpaired electron and 67% of the atoms' spin on one P, it has 1 S at 2.15 Å and 2 Na at 2.67 Å, where S had 8 Na at 2.82 Å (of which 6 Na are now 3.14 to 4.25 Å away), and lies 1.2 Å off the site, and one S atom has moved 1.2 Å towards the defect's site.", "Where a closed shell's last filled and first empty orbitals lay close in energy and were at least partly localised, our DFT code relaxed it in r²SCAN both without spin and as a triplet. For the charge of +3, where they lay 0.04 eV apart, the triplet was then relaxed in VASP too, and there it lies 0.39 eV lower than the closed shell, and so takes its place. No state with opposed spins and no net moment was sought.", "At a charge of −1 the defect can capture a hole from the valence-band top, which frees 2.21 eV. The atoms then move, by 1.7 amu^½ Å in mass-weighted distance, and give 0.56 eV to phonons, so the emission peaks at 1.66 eV. Of that relaxation, 0.29 eV is the correction for the cell's size, mostly for the ions' polarisation beyond it. The motion and its forces are only those within the cell. By the forces that set off that motion, the phonons' mean energy is 30 meV. That makes the band 0.30 eV wide at half its height in the cold, and 0.42 eV at 300 K. The classical barrier to capture and the Huang–Rhys factor are too sensitive to the small forces that were left on the initial structure to be given. Any error in HSE06's gap passes into these energies. Stiff modes rule the phonons' mean energy, so a Huang–Rhys factor made from it would be a lower bound. The hole is taken from its band's edge, though by this method it first traps itself in this crystal, by 0.32 eV, which would lower the zero-phonon line by as much. In our tests in GaN, this method's emission peaks were 0.15 to 0.9 eV too low.", "That near the valence-band top, and at so high a charge, (+2/+1) may not lie in the gap at all, given the error of the correction for the cell's size.", "With the Fermi level less than 0.27 eV below the conduction-band bottom its energy is below zero, so it would form until it had pushed the Fermi level back.", "At a charge of +3, where it isn't stable, the last carriers may be the band's own, which only so small a cell holds near the defect. The size correction reaches 2.7 eV, so the energy at a charge of +3 is less sure. The level (+2/+1) lies inside r²SCAN's own valence band, and would leave the gap if it moved with that edge to HSE06's. By this method, the last hole at a charge of +2 is bound hardly more deeply, if at all, than one that traps itself in the perfect crystal, which gains 0.32 eV with its self-interaction avoided. So it may belong or pass to the host, and that charge may not be stable. Each charge's spin was chosen at a k-point that splits degenerate levels, and in PBEsol unless another came close there or a triplet was run as above, so a higher one may be the true one. Only the nearest neighbours are listed, so longer bonds may be left out. HSE06 often makes so wide a gap too narrow, by a few tenths of an eV or, in the widest, by over 2 eV, so levels may lie further from one edge or both than is given, and one just inside the true gap may be missed. The edges' error also passes into the formation energies of charged states, and of those with a shallow or localised carrier.", "The remaining notes are on the crystal's structure and ground state.", "Learned potentials relaxed some other structures of this formula and put them higher, and DFT didn't calculate them, so one may still be lower."]}, "run_times": {"this_property": ["Our DFT code, r²SCAN single point (3 atoms, 5×5×5 k-mesh): 5 s on 4 vCPUs (AMD EPYC).", "Our DFT code, HSE06 single point with band energies (3 atoms, 4×4×4 k-mesh, bands at 1 k-point): 8 s on 16 vCPUs (AMD EPYC).", "Our DFT code, r²SCAN single point with band energies (3 atoms, 7×7×7 k-mesh, bands at 4 k-points): 5 s on 4 vCPUs (AMD EPYC).", "Our DFT code, r²SCAN DFPT Γ-point phonons, permittivity and Born charges with their ground state (3 atoms, 5×5×5 k-mesh, further k-points of its own for the field's response): 16 s on 4 vCPUs (Intel Xeon).", "pydefect, finite-size charge corrections, 22 runs: 2 to 4 s each on 4 vCPUs, summing to 61 s.", "Our DFT code, r²SCAN relaxation of a supercell's atoms, to compare its spins, 2 runs (48 atoms, 1 k-point): 24 s (1 step) and 3.4 min (spin-polarised, 8 steps) on 4 vCPUs (Intel Xeon).", "Its runs, timed or not, include those on the perfect crystal, and any on an element, but not those behind its hull of competing phases."]}}